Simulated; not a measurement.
{"formula": "CsSrZnCl5", "space_group": "C2/c", "property": "band gap", "method": {"name": "HSE06, without phonons or spin–orbit coupling, but for the values that name the coupling", "program": "dft"}, "values": {"band_gap_eV": 6.19, "gap_type": "direct", "valence_top_at": "Γ", "conduction_bottom_at": "Γ", "least_direct_gap_eV": 6.19, "band_gap_with_spin_orbit_eV": 6.16}, "structure": {"cell": {"a": 9.249, "b": 12.587, "c": 9.915, "beta": 113.96}, "sites": [["Cs", "4e", 0, 0.3541, 0.25], ["Sr", "4a", 0, 0, 0], ["Zn", "4e", 0, 0.6888, 0.25], ["Cl", "4e", 0, 0.0942, 0.25], ["Cl", "8f", 0.1105, 0.2109, 0.6267], ["Cl", "8f", 0.1783, 0.4156, 0.9301]], "relaxed_in": "r²SCAN+rVV10", "starting_structure": "a calculated one from the Alexandria database"}, "ground_state": {"method": "r²SCAN+rVV10", "program": "dft", "energy_above_hull_meV_per_atom": 69, "band_gap_eV": 5.3, "magnetic_order": "none"}, "notes_on_the_results": {"notes": ["The gap with spin–orbit coupling is HSE06's, less the 0.03 eV that the coupling takes from the gap in r²SCAN on this structure."], "on_the_method": {"known_error": "In our tests on 19 halides to which it gave over 6 eV, HSE06 was 2 eV narrower than the measured gap on average."}}, "run_times": {"this_property": ["HSE06 single point with band energies (16 atoms, 12 k-points, bands at 4 k-points): 35 s on 16 vCPUs (Intel Xeon).", "r²SCAN single point (16 atoms, 3×3×3 k-mesh): 18 s on 4 vCPUs (Intel Xeon).", "r²SCAN single point (16 atoms, 84 k-points): 14 s on 16 vCPUs (Intel Xeon).", "r²SCAN single point with band energies (16 atoms, 3×3×3 k-mesh, bands at 51 k-points): 15 s on 16 vCPUs (Intel Xeon).", "r²SCAN single point with band energies (16 atoms, 3×3×3 k-mesh, bands at 5 k-points): 30 s on 4 vCPUs (Intel Xeon).", "r²SCAN+SOC single point with band energies (16 atoms, 3×3×3 k-mesh, with a search for the band edges over many further k-points): 35 s on 16 vCPUs (Intel Xeon).", "Together these used 30 vCPU-minutes.", "Of these, the runs added for a study of the band edges with spin–orbit coupling (methods run: r²SCAN, r²SCAN+SOC) used 20 vCPU-minutes.", "A calculation may also rest on runs that weren't added for it."]}}